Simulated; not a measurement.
{"formula": "Co7NiSi16", "space_group": "Fm-3m", "property": "dilute substitutional solute", "of": {"solute": "B", "on_the_site_of": "Si"}, "method": {"name": "r²SCAN supercell, relaxed in a fixed cell and corrected for its strain", "program": "dft", "known_error": "In pure non-magnetic metals, plain r²SCAN missed 22 measured heats of solution by 0.13 eV on average and up to 0.5, 32 changes of volume by 0.6 Å³ and up to 3.8, with transition metals' the worst, and 18 bindings with a vacancy by 0.07 eV and up to 0.2, and all three heats at saturation were 0.3 to 0.7 eV too high; no compound was checked."}, "notes": ["One atom of B took the place of one of Si in a supercell of 96 atoms that repeats every 10.6 Å, and the atoms were relaxed in the fixed cell. Each of two unlike sites was calculated.", "No site between the atoms was calculated, and B usually prefers one in a metal. Each relaxation kept its starting symmetry, so a lower form with less would have been missed. Zero-point motion and the entropy of vibrations are left out.", "An element's sites are numbered in the order in which the structure lists them."], "structure": {"cell": {"a": 10.639}, "sites": [["Co", "4a", 0, 0, 0], ["Co", "24d", 0, 0.25, 0.25], ["Ni", "4b", 0.5, 0.5, 0.5], ["Si", "32f", 0.1248, 0.1248, 0.1248], ["Si", "32f", 0.3737, 0.3737, 0.3737]], "relaxed_in": "r²SCAN", "starting_structure": "an ordered model of a disordered alloy, made by putting other elements into a structure from the Materials Project or the Crystallography Open Database and relaxing it with the learned potential PET-OMat"}, "values": {"replaces": "Si", "site": ["Si", "32f", 0.3737, 0.3737, 0.3737], "heat_of_solution_from_its_element_eV": 1.74, "chemical_potential_of_the_replaced_atom_for_that_heat_from_its_element_eV": -0.25, "heat_of_solution_at_saturation_eV": 1.74, "change_of_volume_Å3_per_solute_atom": -4.7}, "ground_state": {"method": "r²SCAN", "program": "dft", "energy_above_hull_meV_per_atom": 0, "magnetic_order": "none"}, "notes_on_the_results": {"notes": ["Its heat of solution on Si2 is 1.74 eV, counted from α-rhombohedral B (space group R-3m). That is for the growth of the host that favours the solute most, with a chemical potential, counted from the element at 0 K, of −0.25 eV for Si, in equilibrium with solid Co₃NiSi₈ from our own calculations and solid CoSi from the Materials Project. It would be 1.77 eV on Si1. None of the compounds of B that were calculated would form first in that growth, so the heat at saturation is the same. The higher that is, the less dissolves there. The other elements' sites weren't calculated, and may be cheaper.", "Relaxing moves the nearest atoms: 3 Co by 0.10 Å inwards on average; 1 Ni by 0.11 Å inwards; 6 Si by under 0.01 Å on average. By the cell's stress and the host's bulk modulus, each atom of B would shrink the crystal by 4.7 Å³, or 37% of a mean atom's volume. No moment was put on the solute."]}, "run_times": {"this_property": ["Choice of a supercell: 3 s on 16 vCPUs (Intel Xeon).", "r²SCAN single point, 7 runs: from 8 s (24 atoms, 8×8×8 k-mesh) to 3.0 min (96 atoms, 128 k-points) on 16 vCPUs (AMD EPYC), summing to 9.9 min.", "r²SCAN relaxation in a fixed cell, 4 runs (96 atoms, 3×3×3 k-mesh): from 68 s (4 steps) to 2.3 min (8 steps) on 16 vCPUs (AMD EPYC), summing to 6.4 min.", "Together these used 4.4 vCPU-hours.", "Its runs, timed or not, include those on the perfect crystal, but not any shared ones behind its elements' energies and its competing phases."]}}